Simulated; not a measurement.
{"property": "XPS core-level shifts at a defect", "host": "hafnon, HfSiO₄", "formula": "HfSiO4", "space_group": "I4_1/amd", "defect": "N on a site of O next to P on a site of Si", "symbol": "N_O–P_Si(0)", "charge": 0, "series": ["Core-level shifts of N in hafnon, HfSiO₄", "Core-level shifts of P in hafnon, HfSiO₄", "Core-level shifts of the host's atoms around a guest on a site of O next to P on a site of Si in hafnon, HfSiO₄"], "method": "Every value is calculated by DFT, and not measured, in the plane-wave PAW program VASP 6.6.1. The cell has 180 sites, on a lattice from r²SCAN in our DFT code, with one mean-value k-point, a cutoff of 410 eV and the PAW files Hf_sv_GW, N, O, P_GW and Si_GW. The start is the lowest state of this charge in an earlier search of many sites, shapes and spins, in r²SCAN and HSE06. Its relaxation is in the meta-GGA r²SCAN, as a closed shell. That state's bonds, charges and core levels are used to choose at most three atoms, within 5.5 Å of the defect. On that structure, r²SCAN, the screened hybrid HSE06 and the GGA PBEsol give each one's binding energy as the difference of two total energies (ΔSCF), without and with a whole core hole. Its electron leaves the cell, the valence electrons relax, and the atoms and the other core electrons are held. The hole has no spin, and there is no spin–orbit coupling. Such an energy holds a constant of the PAW file, so only its shift is given, from a reference in the same supercell. Our own code aligns each cell with the perfect one by its far atoms' core levels, and takes out the potential of a charged defect's images, as Kumagai and Oba's point charges (Phys. Rev. B 89, 195205) in the crystal's calculated static permittivity. Bader charges are from critic2, with the smooth valence density summed in the whole density's basins, so they can differ from all-electron ones. The warm-ups start from neutral atoms' density, which in a charged cell draws a harmless warning from VASP's mixer (BRMIX).", "definitions": "A positive shift is to a higher binding energy. It's that between two peaks of one sample, with one Fermi level, in the limit of few defects. A defect that moves the Fermi level also moves all the peaks together, which isn't counted. A charged defect's own potential is counted, with no screening by free carriers or by a nearby defect of the other sign. The initial-state part is from the Kohn–Sham core level in the ground state, and the screening part is the rest, which is negative where the electrons screen the hole better than at the reference. The final state is the one that an SCF with a closed shell reached, and there are no satellites, widths or intensities. Few atoms lie beside a dilute defect, so a shift doesn't show that its peak could be seen. A small v is a vacancy.", "lab_check": "This method missed its lab check, whose mark was a mean miss of 25%. On 36 shifts of a host's atom with one or two known bonds changed, r²SCAN's mean miss was 0.63 eV, or 56% of the measured shifts' mean size (59% in HSE06 and 52% in PBEsol). Of the 34 that were measured at 0.3 eV or more, it gave 33 the right sign and 1 almost no shift, but it gave the smaller shift of Si–H in silicon the wrong sign. All are lines of O, C, Si, Ge or As, so no metal's line was checked, and none was measured at a lone defect in a bulk crystal. They are of the same bond at a surface, at an interface or in a film, where its strain, screening and charge differ. Our shift was too large in 13 of the 14 where our defect was charged (mostly O–H), and too small in 15 of the 22 where it was neutral. On 6 shifts between two forms of a guest, mostly in heavily doped or implanted samples, r²SCAN's mean miss was 2.55 eV (89%), with every sign right. Most of that miss is from two shifts in SiO₂ between forms of opposite charge, which it made about 2.5 times too large.", "known_error": "In our tests in r²SCAN, a cell about twice as large moved 35 shifts at 16 charged defects by a mean 0.02 eV (1.5% of their mean size) and at most 0.08, and 12 shifts at 6 neutral ones by a mean 0.04 eV (6%) and at most 0.15, at a deep defect in silicon. A cutoff of 600 eV with harder PAW files for the light elements moved 20 shifts by a mean 0.01 eV (0.7%). Like atoms' core levels in the perfect cells differ by up to 0.04 eV, and mostly by under 0.01, so a shift of under 0.1 eV means little. Searching 61 defects again, with three times the random moves, found a lower state at 7 of their 183 stable charges (4%).", "notes": ["In our tests on a few gas molecules, the frozen core of this PAW file for P made P 2p shifts about 8% larger than all-electron ΔSCF's in PySCF.", "In our tests on a few gas molecules, this PAW file for Hf, with its frozen core, made Hf 4f shifts from the HfO₂ molecule's line about 0.3 eV (19%) larger than all-electron ΔSCF's in PySCF."], "lines": [{"line": "N 1s", "atom": "N1", "which": "the defect's own N", "neighbours_in_r²SCAN": "1 P at 1.55 Å and 2 Hf at 2.11 to 2.21 Å", "Bader_charge_in_r²SCAN_e": -1.91, "against": "the line of N_O(-1) in the same crystal", "shift_eV": {"r²SCAN": 1.33, "HSE06": 1.34, "PBEsol": 1.26}, "agreement_between_methods": "The three methods agree on the sign. They span 0.08 eV, or 6% of their mean size.", "parts_in_r²SCAN_eV": {"initial_state": 1.15, "screening": 0.18}, "alignment_and_images_included_in_r²SCAN_eV": 0.27, "reference_sites_in_r²SCAN": [{"neighbours": "1 Si at 1.64 Å and 2 Hf at 2.02 to 2.14 Å", "Bader_charge_e": -1.89}]}, {"line": "P 2p", "atom": "P2", "which": "the defect's own P", "neighbours_in_r²SCAN": "1 N at 1.55 Å and 3 O at 1.57 to 1.58 Å", "Bader_charge_in_r²SCAN_e": 3.64, "against": "the line of P_Si(+1) in the same crystal", "shift_eV": {"r²SCAN": -1.49, "HSE06": -1.49, "PBEsol": -1.39}, "agreement_between_methods": "The three methods agree on the sign. They span 0.10 eV, or 7% of their mean size.", "parts_in_r²SCAN_eV": {"initial_state": -1.25, "screening": -0.24}, "alignment_and_images_included_in_r²SCAN_eV": -0.27, "reference_sites_in_r²SCAN": [{"neighbours": "4 O at 1.54 Å", "Bader_charge_e": 3.75}]}, {"line": "Hf 4f", "atom": "Hf6", "which": "the Hf whose bonds the defect changes most, or one of several such, which is on or near a site of its own, 2.1 Å from the nearest part of the defect", "neighbours_in_r²SCAN": "1 N at 2.11 Å and 7 O at 2.12 to 2.30 Å", "Bader_charge_in_r²SCAN_e": 2.7, "against": "the line of Hf in the perfect crystal", "shift_eV": {"r²SCAN": -0.42, "HSE06": -0.43, "PBEsol": -0.4}, "agreement_between_methods": "The three methods agree on the sign. They span 0.03 eV, or 7% of their mean size.", "parts_in_r²SCAN_eV": {"initial_state": -0.34, "screening": -0.08}, "alignment_and_images_included_in_r²SCAN_eV": 0.0, "reference_sites_in_r²SCAN": [{"neighbours": "8 O at 2.12 to 2.26 Å", "Bader_charge_e": 2.74}]}], "structure_in_r²SCAN": {"shape": "One N lies on a 3-fold site of O, with 1 P at 1.55 Å, 2 Hf at 2.11 to 2.21 Å and 4 O at 2.42 to 2.69 Å. One P lies on a 4-fold site of Si, with 1 N at 1.55 Å and 3 O at 1.57 to 1.58 Å. Those two atoms are 1.55 Å apart.", "largest_force_eV_per_Å": 0.03, "triplet_above_the_closed_shell_at_this_structure_and_k_point_eV": 5.44, "nearest_and_most_shifted_atoms": {"columns": "atom, x, y and z (Å from the defect's middle), Bader charge (e), and initial-state shift (eV; Hf 4f, N 1s, O 1s and P 2p) from its own site in the perfect crystal, or for one of the defect's own atoms from its reference", "rows": ["N1 -0.579 0.000 -0.518 -1.91 +1.15", "P2 0.579 0.000 0.518 +3.64 -1.25", "O3 1.842 0.000 -0.413 -1.48 +0.55", "O4 0.646 1.169 1.575 -1.47 +0.64", "O5 0.646 -1.169 1.575 -1.47 +0.64", "Hf6 -2.641 0.000 -0.942 +2.70 -0.34", "Hf7 0.572 0.000 -2.409 +2.71 -0.21", "O8 -1.470 -0.002 -2.880 -1.48 -0.06", "O9 0.649 2.089 -2.040 -1.48 -0.06", "O10 0.649 -2.090 -2.040 -1.48 -0.06", "O11 -2.704 1.223 0.972 -1.48 -0.10", "O12 -2.704 -1.224 0.973 -1.48 -0.10", "Hf13 0.622 0.000 3.542 +2.74 +0.11", "O14 -2.682 -2.082 -1.361 -1.48 -0.07", "O15 -2.683 2.082 -1.363 -1.48 -0.06", "O16 -1.446 0.000 3.100 -1.48 +0.02", "Hf17 0.615 -3.312 2.016 +2.74 +0.16", "Hf18 0.616 3.313 2.017 +2.74 +0.15", "O19 -4.755 -0.003 -0.537 -1.49 -0.17"]}, "references": {"N_O(-1)": "One N lies on a 3-fold site of O, with 1 Si at 1.64 Å and 2 Hf at 2.02 to 2.14 Å.", "P_Si(+1)": "One P lies on a 4-fold site of Si, with 4 O at 1.54 Å."}, "primitive_cell_Å": ["3.2906 3.2906 2.9854", "-3.2906 -3.2906 2.9854", "3.2906 -3.2906 -2.9854"], "supercell_matrix": [[3, 1, 1], [-1, 0, 2], [-2, -3, -2]], "nearest_image_Å": 13.7}, "run_times": ["r²SCAN relaxation in VASP, with core levels and a triplet's single point, 3 runs (180 atoms): 1,528 to 1,725 s each on 16 vCPUs (AMD EPYC, Intel Xeon).", "r²SCAN relaxation of the perfect cell in VASP, with core levels (180 atoms): 632 s on 16 vCPUs (AMD EPYC).", "r²SCAN single point in VASP, and its Bader charges in critic2, 4 runs (180 atoms): 291 to 599 s each on 16 vCPUs (AMD EPYC, Intel Xeon).", "r²SCAN single points without a core hole and with each, in VASP, from a semilocal warm-up, 5 runs (180 atoms): 564 to 1,240 s each on 16 vCPUs (AMD EPYC, Intel Xeon).", "HSE06 single point without a core hole, in VASP, from a semilocal warm-up, 4 runs (180 atoms): 2,221 to 2,858 s each on 16 vCPUs (AMD EPYC).", "HSE06 single point with a core hole, in VASP, from a semilocal warm-up, 7 runs (180 atoms): 2,060 to 2,892 s each on 16 vCPUs (AMD EPYC).", "PBEsol single points without a core hole and with each, in VASP, from a semilocal warm-up, 5 runs (180 atoms): 298 to 950 s each on 16 vCPUs (AMD EPYC).", "PBEsol single point without a core hole, in VASP, from a semilocal warm-up (180 atoms): 259 s on 16 vCPUs (AMD EPYC)."]}